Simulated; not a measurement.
{"material": "amorphous Y₀.₆Al₀.₄O₁.₅ on SiGe", "family": "amorphous insulators on silicon, germanium and other cubic channels", "design": {"channel": "SiGe", "host": "Y", "guest": "Al", "share": 0.4, "nitrogen": 0}, "what": "one periodic stack of amorphous Y₀.₆Al₀.₄O₁.₅ and SiGe(001), with two interfaces", "formula": "Al20Y30Ge44O91Si44", "method": "A stack is periodic, with two abrupt interfaces on SiGe(001), and has no native oxide, interlayer, hydrogen or fixed charge. The insulator has just enough extra anions to take the electrons of the faces' cut bonds. The channel is an unstrained, ordered cell of eight atoms, and not a random alloy. The insulator was melted and quenched between the faces by the learned potential PET-MAD, with every mass set to 25 u, under restraints that keep the channel whole, its back bonds free of anions, the anions apart and the film unpolarised. Then r²SCAN relaxed it for up to about eight steps at one k-point, with the channel's inner planes held, and lined up the two sides by the potentials at their atoms. The insulator's edges are medians over 6 cells of the glass alone, which PET-MAD quenched and r²SCAN relaxed. They are from PBE0 with 1/ε∞ of exact exchange, in one snapshot of PET-MAD's zero-point and 300 K vibrations. The channel's edges are HSE06's at r²SCAN's lattice, with the valence edge raised as spin–orbit coupling raises r²SCAN's. The code is our DFT code, but for the channel's lattice and spin–orbit shift and the glass's ε∞, which are VASP's.", "check_against_measurements": {"summary": "This method failed its check, against internal photoemission from one group on 12 channels and photoemission from seven groups on silicon. Between channels, a change in the insulator's conduction edge over the channel's valence edge was 0.68 eV off (root mean square), where 0.5 was allowed and predicting no change gives 0.70. A change of insulator was 0.69 eV off for electrons, against 0.64, and 0.87 for holes, against 0.92. Without silica, both were about twice as far off as predicting no change. Against internal photoemission, the conduction edges of insulators other than silica lay 0.5 eV too low on silicon, on average, and 0.5 eV too high on germanium. Barriers for holes were 0.7 eV too high on average, and Al₂O₃'s and HfO₂'s on silicon 0.9 to 2.3 eV too high. Nine of the alloy channels weren't compared, SiGe among them. The channel's gap, which the barrier for electrons subtracts, is unchecked, as are the density, the permittivity and the bonds.", "properties": {}}, "caveats": ["The potential feels no long-range field, and it sets where the ions near the interface end up, and so the interface's dipole. Melting eight pairs again in r²SCAN moved their mean barriers by up to 0.7 eV, and the standard errors leave that out.", "A stack has a gap if r²SCAN gives it over 0.3 eV at its one k-point. The others are averaged in, and the mean is unsound if they are the majority.", "By our own rule, a cell is partly crystallised if its cations' strongest Bragg peak is over half a perfect crystal's. Glassy ones have 0.15 to 0.4 of it, and some lie between.", "The hybrid's gaps of these glasses can miss those of real films by about 2 eV either way. Silica's is 9.9 eV against a measured 8.9 (Afanas'ev and Stesmans, 2000)."], "this_stack": {"electron_barrier_ev": 2.341, "hole_barrier_ev": 2.983, "r2scan_gap_at_one_k_point_ev": 1.127}, "mean_of_all_stacks": {"electron_barrier_ev": 2.081, "hole_barrier_ev": 3.243, "percent_with_a_gap": 100.0}, "partly_crystallised": false, "strongest_bragg_peak_of_the_cations": 0.211, "mean_atom_of_the_channel_faces": {"bonds_to_insulator_anions": 2.0, "bonds_to_insulator_cations": 0.0, "bonds_along_the_face": 0.0, "share_with_under_four_bonds": 0.0}, "largest_force_left_ev_angstrom": 0.081, "quench_ps": 13.8, "structure_from_learned_potential": {"lattice_angstrom": [[11.106, 0.0, 0.0], [0.0, 11.106, 0.0], [0.0, 0.0, 31.679]], "sites_fractional": [["Si", 0.0278, 0.0302, 0.4477], ["Ge", 0.2581, 0.2172, 0.439], ["Si", 0.9951, 0.4493, 0.4354], ["Ge", 0.2625, 0.7462, 0.4413], ["Si", 0.4912, 0.9463, 0.4374], ["Ge", 0.7658, 0.2635, 0.4364], ["Si", 0.5325, 0.5237, 0.4406], ["Ge", 0.748, 0.7349, 0.4403], ["Si", 0.1342, 0.3537, 0.3922], ["Ge", 0.395, 0.1041, 0.3957], ["Si", 0.1193, 0.8757, 0.4017], ["Ge", 0.3849, 0.6195, 0.3952], ["Si", 0.6224, 0.3771, 0.3956], ["Ge", 0.8894, 0.122, 0.3962], ["Si", 0.6283, 0.8577, 0.3915], ["Ge", 0.8953, 0.6162, 0.3985], ["Si", 0.0031, 0.2443, 0.3491], ["Ge", 0.2452, 0.9961, 0.3531], ["Si", 0.006, 0.7513, 0.3536], ["Ge", 0.2483, 0.4983, 0.3517], ["Si", 0.5037, 0.2477, 0.3523], ["Ge", 0.7497, 0.0008, 0.3524], ["Si", 0.5008, 0.7438, 0.3488], ["Ge", 0.7507, 0.5036, 0.3524], ["Si", 0.1223, 0.125, 0.3068], ["Ge", 0.3778, 0.375, 0.3068], ["Si", 0.1223, 0.625, 0.3068], ["Ge", 0.3778, 0.875, 0.3068], ["Si", 0.6223, 0.125, 0.3068], ["Ge", 0.8778, 0.375, 0.3068], ["Si", 0.6223, 0.625, 0.3068], ["Ge", 0.8778, 0.875, 0.3068], ["Si", 0.0027, 0.0, 0.2629], ["Ge", 0.2472, 0.25, 0.2629], ["Si", 0.0027, 0.5, 0.2629], ["Ge", 0.2472, 0.75, 0.2629], ["Si", 0.5027, 0.0, 0.2629], ["Ge", 0.7472, 0.25, 0.2629], ["Si", 0.5027, 0.5, 0.2629], ["Ge", 0.7472, 0.75, 0.2629], ["Si", 0.1223, 0.375, 0.2191], ["Ge", 0.3778, 0.125, 0.2191], ["Si", 0.1223, 0.875, 0.2191], ["Ge", 0.3778, 0.625, 0.2191], ["Si", 0.6223, 0.375, 0.2191], ["Ge", 0.8778, 0.125, 0.2191], ["Si", 0.6223, 0.875, 0.2191], ["Ge", 0.8778, 0.625, 0.2191], ["Si", 0.0027, 0.25, 0.1753], ["Ge", 0.2472, 0.0, 0.1753], ["Si", 0.0027, 0.75, 0.1753], ["Ge", 0.2472, 0.5, 0.1753], ["Si", 0.5027, 0.25, 0.1753], ["Ge", 0.7472, 0.0, 0.1753], ["Si", 0.5027, 0.75, 0.1753], ["Ge", 0.7472, 0.5, 0.1753], ["Si", 0.1223, 0.125, 0.1315], ["Ge", 0.3778, 0.375, 0.1315], ["Si", 0.1223, 0.625, 0.1315], ["Ge", 0.3778, 0.875, 0.1315], ["Si", 0.6223, 0.125, 0.1315], ["Ge", 0.8778, 0.375, 0.1315], ["Si", 0.6223, 0.625, 0.1315], ["Ge", 0.8778, 0.875, 0.1315], ["Si", 0.0011, 0.0053, 0.0903], ["Ge", 0.2469, 0.2507, 0.0856], ["Si", 0.9975, 0.5068, 0.0867], ["Ge", 0.2437, 0.7542, 0.0842], ["Si", 0.4969, 0.0081, 0.0861], ["Ge", 0.7396, 0.2573, 0.0863], ["Si", 0.4927, 0.5076, 0.0866], ["Ge", 0.7476, 0.7499, 0.0899], ["Si", 0.1157, 0.3806, 0.0444], ["Ge", 0.3776, 0.1321, 0.0368], ["Si", 0.1148, 0.8921, 0.0434], ["Ge", 0.372, 0.6298, 0.0379], ["Si", 0.6076, 0.3846, 0.0418], ["Ge", 0.8835, 0.1339, 0.0481], ["Si", 0.6242, 0.8773, 0.049], ["Ge", 0.8752, 0.6371, 0.0426], ["Si", 0.008, 0.2451, 0.0012], ["Ge", 0.2167, 0.0326, 0.9936], ["Si", 0.9746, 0.7892, 0.0017], ["Ge", 0.2388, 0.4891, 0.9938], ["Si", 0.4672, 0.2909, 0.9934], ["Ge", 0.7658, 0.9947, 0.0081], ["Si", 0.5239, 0.7497, 0.003], ["Ge", 0.7204, 0.5309, 0.0001], ["Y", 0.3628, 0.0435, 0.6721], ["Y", 0.7384, 0.2717, 0.9352], ["O", 0.1489, 0.5739, 0.8284], ["O", 0.7452, 0.0278, 0.6725], ["Al", 0.2233, 0.136, 0.7669], ["Y", 0.3865, 0.1826, 0.5636], ["O", 0.3669, 0.3132, 0.7037], ["O", 0.93, 0.2529, 0.5428], ["O", 0.1127, 0.7533, 0.7605], ["Y", 0.0696, 0.1743, 0.6855], ["O", 0.2855, 0.3475, 0.8809], ["O", 0.4818, 0.4944, 0.4882], ["O", 0.4011, 0.4866, 0.8087], ["O", 0.2293, 0.1683, 0.6386], ["O", 0.042, 0.1376, 0.8902], ["O", 0.4194, 0.6637, 0.6265], ["Y", 0.3547, 0.6002, 0.867], ["Y", 0.7571, 0.0139, 0.5037], ["Y", 0.6445, 0.0603, 0.6137], ["O", 0.2588, 0.0426, 0.558], ["O", 0.7154, 0.194, 0.4815], ["O", 0.4751, 0.1761, 0.6317], ["O", 0.1635, 0.2811, 0.7503], ["Y", 0.8599, 0.9984, 0.912], ["Al", 0.2299, 0.383, 0.7123], ["O", 0.381, 0.8603, 0.4584], ["Al", 0.2219, 0.3182, 0.6216], ["Y", 0.7627, 0.6566, 0.7541], ["O", 0.1108, 0.0788, 0.802], ["O", 0.8783, 0.2246, 0.7163], ["O", 0.5046, 0.2476, 0.8607], ["O", 0.8941, 0.7129, 0.6179], ["O", 0.6196, 0.6551, 0.9794], ["Y", 0.9925, 0.9105, 0.7748], ["Y", 0.4468, 0.8741, 0.5301], ["O", 0.7358, 0.0801, 0.9615], ["O", 0.9818, 0.9995, 0.7055], ["O", 0.802, 0.5297, 0.6762], ["O", 0.031, 0.3574, 0.8472], ["O", 0.7891, 0.9914, 0.7588], ["O", 0.3663, 0.3948, 0.6236], ["Y", 0.9221, 0.4498, 0.5287], ["Y", 0.1533, 0.9886, 0.8725], ["Y", 0.261, 0.4545, 0.5019], ["Y", 0.941, 0.1796, 0.8337], ["O", 0.0877, 0.8352, 0.833], ["O", 0.8943, 0.4239, 0.6002], ["O", 0.2393, 0.9796, 0.9426], ["O", 0.5675, 0.7223, 0.5379], ["Al", 0.1928, 0.663, 0.5566], ["O", 0.6683, 0.6771, 0.6207], ["O", 0.0717, 0.4622, 0.4786], ["Al", 0.8782, 0.2644, 0.5955], ["Y", 0.7403, 0.3774, 0.725], ["O", 0.0576, 0.9419, 0.5957], ["O", 0.7972, 0.18, 0.8813], ["Y", 0.9869, 0.8574, 0.6551], ["Y", 0.6966, 0.4467, 0.6159], ["O", 0.1399, 0.1204, 0.4589], ["O", 0.1679, 0.4927, 0.9445], ["O", 0.5101, 0.0386, 0.5595], ["Y", 0.6346, 0.903, 0.713], ["O", 0.9673, 0.6624, 0.8826], ["O", 0.9347, 0.2958, 0.9605], ["O", 0.8988, 0.9779, 0.8376], ["O", 0.8748, 0.8885, 0.9822], ["O", 0.4678, 0.8477, 0.9724], ["Al", 0.5437, 0.741, 0.6469], ["Al", 0.5881, 0.5661, 0.5268], ["O", 0.7249, 0.2461, 0.6023], ["O", 0.2003, 0.3028, 0.5667], ["O", 0.234, 0.7424, 0.8998], ["O", 0.4991, 0.724, 0.8852], ["Al", 0.4072, 0.529, 0.5967], ["O", 0.3545, 0.0157, 0.8679], ["O", 0.7517, 0.9464, 0.5671], ["Al", 0.4642, 0.3133, 0.6613], ["O", 0.2212, 0.062, 0.719], ["O", 0.6138, 0.5269, 0.7618], ["O", 0.9842, 0.1791, 0.6221], ["O", 0.3668, 0.1665, 0.791], ["O", 0.3086, 0.552, 0.5558], ["O", 0.7478, 0.5499, 0.5369], ["O", 0.3353, 0.7249, 0.809], ["Al", 0.7862, 0.6766, 0.6585], ["O", 0.5339, 0.8999, 0.6473], ["O", 0.1198, 0.1654, 0.9804], ["Y", 0.5832, 0.411, 0.8191], ["Al", 0.5219, 0.1445, 0.7659], ["Y", 0.1096, 0.3219, 0.9115], ["Al", 0.2864, 0.7315, 0.6487], ["Y", 0.7637, 0.7501, 0.5595], ["O", 0.5054, 0.055, 0.7216], ["O", 0.3216, 0.2706, 0.487], ["O", 0.6023, 0.3786, 0.6704], ["O", 0.6152, 0.7883, 0.7758], ["O", 0.5616, 0.0509, 0.811], ["O", 0.8147, 0.7835, 0.6976], ["O", 0.0627, 0.687, 0.6816], ["O", 0.783, 0.808, 0.4882], ["Y", 0.7026, 0.9116, 0.8185], ["Y", 0.4572, 0.6523, 0.7576], ["O", 0.7698, 0.8329, 0.8823], ["O", 0.2317, 0.6567, 0.4855], ["O", 0.5244, 0.2683, 0.946], ["O", 0.5741, 0.7109, 0.6997], ["O", 0.9599, 0.0116, 0.4919], ["Y", 0.659, 0.6203, 0.9022], ["Al", 0.4381, 0.3366, 0.9002], ["O", 0.8591, 0.488, 0.7693], ["O", 0.8735, 0.3817, 0.4548], ["O", 0.5411, 0.4841, 0.573], ["O", 0.7358, 0.51, 0.8525], ["Al", 0.1783, 0.7224, 0.81], ["Al", 0.0806, 0.7287, 0.9154], ["Y", 0.0719, 0.1254, 0.5603], ["O", 0.051, 0.7119, 0.9689], ["O", 0.0119, 0.8762, 0.9059], ["Al", 0.1665, 0.6589, 0.7218], ["O", 0.7389, 0.4732, 0.9483], ["O", 0.0532, 0.5818, 0.5548], ["O", 0.139, 0.3876, 0.6639], ["O", 0.2639, 0.8058, 0.5529], ["Al", 0.8373, 0.073, 0.7135], ["O", 0.3088, 0.7061, 0.7027], ["O", 0.5668, 0.9724, 0.4795], ["Al", 0.4417, 0.1157, 0.84], ["Y", 0.3877, 0.865, 0.9125], ["Y", 0.2209, 0.4047, 0.8083], ["O", 0.8685, 0.7535, 0.8054], ["Al", 0.9261, 0.8055, 0.858], ["O", 0.1849, 0.6632, 0.6141], ["Al", 0.2101, 0.9159, 0.5876], ["Y", 0.9288, 0.529, 0.832], ["O", 0.6168, 0.2703, 0.7679], ["O", 0.5055, 0.4783, 0.8916], ["Y", 0.0239, 0.5567, 0.6287], ["O", 0.3545, 0.3759, 0.9791], ["O", 0.2114, 0.5151, 0.7409], ["O", 0.6385, 0.6184, 0.4558], ["O", 0.2683, 0.8873, 0.6389]]}, "structure_after_r2scan": {"lattice_angstrom": [[11.106, 0.0, 0.0], [0.0, 11.106, 0.0], [0.0, 0.0, 31.679]], "sites_fractional": [["Si", 0.0209, 0.027, 0.4462], ["Ge", 0.2481, 0.2152, 0.4396], ["Si", 0.9889, 0.4533, 0.4373], ["Ge", 0.2648, 0.7553, 0.4326], ["Si", 0.4881, 0.9507, 0.4377], ["Ge", 0.7623, 0.2622, 0.4353], ["Si", 0.536, 0.5283, 0.4378], ["Ge", 0.7479, 0.7395, 0.4389], ["Si", 0.1295, 0.357, 0.3937], ["Ge", 0.3916, 0.1091, 0.3966], ["Si", 0.1158, 0.8786, 0.3993], ["Ge", 0.3891, 0.6236, 0.3916], ["Si", 0.6225, 0.3768, 0.3949], ["Ge", 0.8879, 0.1244, 0.3955], ["Si", 0.6277, 0.8635, 0.3919], ["Ge", 0.8942, 0.6193, 0.3987], ["Si", 0.0034, 0.2456, 0.3488], ["Ge", 0.2454, 0.9982, 0.3524], ["Si", 0.0046, 0.751, 0.3523], ["Ge", 0.2476, 0.4977, 0.3514], ["Si", 0.5023, 0.2485, 0.3518], ["Ge", 0.7498, 0.0021, 0.3517], ["Si", 0.5059, 0.7484, 0.3474], ["Ge", 0.7512, 0.5041, 0.3522], ["Si", 0.1223, 0.125, 0.3068], ["Ge", 0.3778, 0.375, 0.3068], ["Si", 0.1223, 0.625, 0.3068], ["Ge", 0.3778, 0.875, 0.3068], ["Si", 0.6223, 0.125, 0.3068], ["Ge", 0.8778, 0.375, 0.3068], ["Si", 0.6223, 0.625, 0.3068], ["Ge", 0.8778, 0.875, 0.3068], ["Si", 0.0027, 0.0, 0.2629], ["Ge", 0.2472, 0.25, 0.2629], ["Si", 0.0027, 0.5, 0.2629], ["Ge", 0.2472, 0.75, 0.2629], ["Si", 0.5027, 0.0, 0.2629], ["Ge", 0.7472, 0.25, 0.2629], ["Si", 0.5027, 0.5, 0.2629], ["Ge", 0.7472, 0.75, 0.2629], ["Si", 0.1223, 0.375, 0.2191], ["Ge", 0.3778, 0.125, 0.2191], ["Si", 0.1223, 0.875, 0.2191], ["Ge", 0.3778, 0.625, 0.2191], ["Si", 0.6223, 0.375, 0.2191], ["Ge", 0.8778, 0.125, 0.2191], ["Si", 0.6223, 0.875, 0.2191], ["Ge", 0.8778, 0.625, 0.2191], ["Si", 0.0027, 0.25, 0.1753], ["Ge", 0.2472, 0.0, 0.1753], ["Si", 0.0027, 0.75, 0.1753], ["Ge", 0.2472, 0.5, 0.1753], ["Si", 0.5027, 0.25, 0.1753], ["Ge", 0.7472, 0.0, 0.1753], ["Si", 0.5027, 0.75, 0.1753], ["Ge", 0.7472, 0.5, 0.1753], ["Si", 0.1223, 0.125, 0.1315], ["Ge", 0.3778, 0.375, 0.1315], ["Si", 0.1223, 0.625, 0.1315], ["Ge", 0.3778, 0.875, 0.1315], ["Si", 0.6223, 0.125, 0.1315], ["Ge", 0.8778, 0.375, 0.1315], ["Si", 0.6223, 0.625, 0.1315], ["Ge", 0.8778, 0.875, 0.1315], ["Si", 0.0004, 0.0048, 0.0907], ["Ge", 0.2469, 0.2492, 0.0858], ["Si", 0.9957, 0.5064, 0.0872], ["Ge", 0.2433, 0.7542, 0.0849], ["Si", 0.4969, 0.0067, 0.0861], ["Ge", 0.7395, 0.257, 0.0868], ["Si", 0.4916, 0.5068, 0.0863], ["Ge", 0.7477, 0.7492, 0.0898], ["Si", 0.1103, 0.3756, 0.0458], ["Ge", 0.3757, 0.1278, 0.0362], ["Si", 0.1121, 0.8883, 0.044], ["Ge", 0.3677, 0.6282, 0.0379], ["Si", 0.6077, 0.3813, 0.0415], ["Ge", 0.8794, 0.1302, 0.0484], ["Si", 0.622, 0.8743, 0.0486], ["Ge", 0.8726, 0.6331, 0.0416], ["Si", 0.0048, 0.2397, 0.002], ["Ge", 0.212, 0.0275, 0.9945], ["Si", 0.9726, 0.786, 0.0019], ["Ge", 0.2338, 0.4821, 0.9963], ["Si", 0.4652, 0.2884, 0.9942], ["Ge", 0.7638, 0.9902, 0.0081], ["Si", 0.5211, 0.7458, 0.0031], ["Ge", 0.7168, 0.5275, 0.9991], ["Y", 0.3429, 0.0183, 0.6722], ["Y", 0.7347, 0.2689, 0.9359], ["O", 0.1427, 0.5689, 0.8282], ["O", 0.7289, 0.0127, 0.6717], ["Al", 0.2125, 0.1256, 0.7674], ["Y", 0.3583, 0.1683, 0.5648], ["O", 0.3502, 0.3115, 0.7035], ["O", 0.9056, 0.2329, 0.5433], ["O", 0.0964, 0.742, 0.7593], ["Y", 0.0522, 0.1598, 0.6865], ["O", 0.2796, 0.3439, 0.8813], ["O", 0.4818, 0.4965, 0.4849], ["O", 0.3934, 0.482, 0.8071], ["O", 0.2114, 0.1464, 0.642], ["O", 0.036, 0.1327, 0.89], ["O", 0.3993, 0.6499, 0.6263], ["Y", 0.3492, 0.599, 0.8646], ["Y", 0.7482, 0.0099, 0.5043], ["Y", 0.622, 0.0477, 0.6134], ["O", 0.2406, 0.0141, 0.557], ["O", 0.708, 0.1879, 0.4788], ["O", 0.4543, 0.1572, 0.6336], ["O", 0.1506, 0.2693, 0.7518], ["Y", 0.8515, 0.9945, 0.9105], ["Al", 0.2097, 0.3707, 0.7123], ["O", 0.373, 0.8673, 0.4561], ["Al", 0.1978, 0.2949, 0.6231], ["Y", 0.7547, 0.6462, 0.7545], ["O", 0.1004, 0.0716, 0.8032], ["O", 0.8598, 0.2126, 0.7162], ["O", 0.4971, 0.2421, 0.8602], ["O", 0.8754, 0.7024, 0.6212], ["O", 0.6162, 0.6513, 0.9793], ["Y", 0.9798, 0.9039, 0.7739], ["Y", 0.423, 0.8641, 0.5297], ["O", 0.7326, 0.076, 0.9615], ["O", 0.9639, 0.9879, 0.7061], ["O", 0.7899, 0.5184, 0.674], ["O", 0.0251, 0.3532, 0.8471], ["O", 0.7711, 0.9793, 0.7579], ["O", 0.3434, 0.3683, 0.6204], ["Y", 0.9053, 0.433, 0.5302], ["Y", 0.1462, 0.9833, 0.8716], ["Y", 0.2675, 0.4691, 0.4863], ["Y", 0.9366, 0.1754, 0.8334], ["O", 0.078, 0.8294, 0.8318], ["O", 0.8749, 0.4037, 0.601], ["O", 0.2334, 0.9744, 0.9435], ["O", 0.5507, 0.7167, 0.5368], ["Al", 0.169, 0.6273, 0.5618], ["O", 0.6513, 0.6692, 0.6176], ["O", 0.061, 0.4692, 0.4815], ["Al", 0.8564, 0.2444, 0.5964], ["Y", 0.7244, 0.3681, 0.723], ["O", 0.0347, 0.9216, 0.5943], ["O", 0.7936, 0.1795, 0.8817], ["Y", 0.97, 0.8477, 0.6551], ["Y", 0.6743, 0.4363, 0.6136], ["O", 0.1328, 0.1155, 0.4591], ["O", 0.1617, 0.482, 0.9473], ["O", 0.4847, 0.0232, 0.5609], ["Y", 0.6208, 0.8901, 0.7119], ["O", 0.9605, 0.6578, 0.882], ["O", 0.9307, 0.2899, 0.9613], ["O", 0.8871, 0.9732, 0.8367], ["O", 0.8725, 0.8845, 0.9823], ["O", 0.4656, 0.8412, 0.9714], ["Al", 0.524, 0.7274, 0.6443], ["Al", 0.5672, 0.5584, 0.5303], ["O", 0.7016, 0.2316, 0.6015], ["O", 0.1701, 0.2638, 0.5702], ["O", 0.2275, 0.7389, 0.8987], ["O", 0.4934, 0.7222, 0.8832], ["Al", 0.3652, 0.5144, 0.5966], ["O", 0.3465, 0.0117, 0.8682], ["O", 0.735, 0.9369, 0.5672], ["Al", 0.4444, 0.2988, 0.6604], ["O", 0.2051, 0.045, 0.721], ["O", 0.6062, 0.5151, 0.7603], ["O", 0.9614, 0.1578, 0.6233], ["O", 0.3564, 0.1584, 0.7911], ["O", 0.2848, 0.525, 0.5479], ["O", 0.7267, 0.5341, 0.5391], ["O", 0.3245, 0.7194, 0.8061], ["Al", 0.7572, 0.6684, 0.6604], ["O", 0.5114, 0.8858, 0.6484], ["O", 0.1167, 0.1606, 0.9816], ["Y", 0.5754, 0.4033, 0.8177], ["Al", 0.5095, 0.133, 0.7649], ["Y", 0.1027, 0.318, 0.9116], ["Al", 0.2567, 0.7009, 0.6504], ["Y", 0.7516, 0.7414, 0.5593], ["O", 0.4883, 0.0392, 0.7219], ["O", 0.308, 0.2717, 0.4874], ["O", 0.5836, 0.3662, 0.6686], ["O", 0.6025, 0.7757, 0.7741], ["O", 0.5511, 0.0425, 0.8108], ["O", 0.8116, 0.7691, 0.6996], ["O", 0.0847, 0.6862, 0.6749], ["O", 0.7766, 0.8048, 0.4887], ["Y", 0.6897, 0.9009, 0.8175], ["Y", 0.4495, 0.6408, 0.7565], ["O", 0.7612, 0.8262, 0.8818], ["O", 0.2339, 0.6596, 0.4742], ["O", 0.5187, 0.2673, 0.946], ["O", 0.5841, 0.6929, 0.6948], ["O", 0.9511, 0.005, 0.49], ["Y", 0.6537, 0.618, 0.9002], ["Al", 0.4333, 0.3335, 0.8993], ["O", 0.8515, 0.4777, 0.7684], ["O", 0.8674, 0.3819, 0.4554], ["O", 0.5103, 0.4787, 0.5745], ["O", 0.7284, 0.5088, 0.8501], ["Al", 0.1677, 0.7168, 0.8086], ["Al", 0.0737, 0.7262, 0.9143], ["Y", 0.0495, 0.1047, 0.5597], ["O", 0.049, 0.7123, 0.9681], ["O", 0.0038, 0.8726, 0.9046], ["Al", 0.1608, 0.6495, 0.7224], ["O", 0.7361, 0.4718, 0.947], ["O", 0.0198, 0.5754, 0.5608], ["O", 0.115, 0.3648, 0.6654], ["O", 0.2347, 0.7703, 0.5563], ["Al", 0.8192, 0.0614, 0.7128], ["O", 0.3071, 0.6876, 0.7043], ["O", 0.5576, 0.9695, 0.4816], ["Al", 0.433, 0.1104, 0.8397], ["Y", 0.3812, 0.8612, 0.9126], ["Y", 0.2121, 0.3984, 0.8078], ["O", 0.8587, 0.747, 0.8052], ["Al", 0.9169, 0.8005, 0.8573], ["O", 0.1955, 0.5829, 0.6164], ["Al", 0.1867, 0.8912, 0.5869], ["Y", 0.9225, 0.5239, 0.8307], ["O", 0.6034, 0.2601, 0.7667], ["O", 0.5, 0.4748, 0.8897], ["Y", 0.9945, 0.5379, 0.6317], ["O", 0.3527, 0.3747, 0.9822], ["O", 0.1868, 0.5026, 0.7408], ["O", 0.6411, 0.6215, 0.4512], ["O", 0.24, 0.8583, 0.6385]]}, "definitions": "The barrier for holes is the channel's valence edge less the insulator's, and that for electrons is the insulator's conduction edge less the channel's. By our own rule, the glass's valence edge passes over one filled level for every 20 anions, which in oxides usually puts it 0.2 to 0.7 eV under the highest, and with nitrogen can put it further. Its conduction edge passes over up to as many empty levels that are spread over fewer than ten atoms.", "run_times": ["r²SCAN and HSE06 on the channel's crystal in our DFT code (8 atoms): 40 s on 16 vCPUs (AMD EPYC).", "melt, quench and vibrations of the glass with PET-MAD, 6 runs (105 atoms): 1,989 to 2,184 s each on 4 vCPUs (AMD EPYC).", "r²SCAN relaxation of the glass in our DFT code, 6 runs (105 atoms): 94 to 702 s each on 16 vCPUs (AMD EPYC, Intel Xeon).", "levels of the glass in our DFT code, once with HSE06 and twice with dielectric-dependent PBE0, 6 runs (105 atoms): 182 to 399 s each on 16 vCPUs (AMD EPYC, Intel Xeon).", "melt and quench of the insulator on the channel with PET-MAD, 10 runs (229 atoms): 606 to 3,458 s each on 16 vCPUs (AMD EPYC, Intel Xeon).", "r²SCAN relaxation of the stack in our DFT code, 10 runs (229 atoms): 136 to 400 s each on 16 vCPUs (AMD EPYC, Intel Xeon)."]}